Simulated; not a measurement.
{"formula": "Cs2ZrI5Br", "space_group": "I4mm", "property": "orbital make-up of the electronic states", "method": {"name": "r²SCAN+rVV10, with Löwdin's projections of the states", "program": "our DFT code", "known_error": "In our tests on 61 crystals, our DFT code and VASP agreed within 0.05 eV on a centre and 1 point on a share nine times in ten, but another choice of orbitals often changes a share by 10 to 60% of itself, and typically moves a centre by 0.1 eV, or by 0.3 for an early metal's d and 0.7 for a metal's p."}, "notes": ["Our DFT code projects the states on free atoms' orbitals, made orthogonal by Löwdin's method, and our own script averages over energy, so counts and shares are approximate.", "A shell's centre is the mean energy of the middle 80% of its filled states, over all its element's atoms, and its marks are the means around their 10% and 90% points. Its count includes its share of the bonds, so a formally empty shell has one too.", "Energies are from the valence-band top, and states are counted down to −17 eV. A shell may have gaps between its marks, so its centre is a mean and needn't be a level. Weight in a distant band can pull a mark far out, and the centre too.", "The shares of the highest filled and the lowest empty state are means over any states that are degenerate with them. Those within 0.3 eV can differ, since a flatter band nearby can outweigh that state.", "The rest of the states lies in shells that aren't named, such as most elements' outer s, or in no orbital, as between the atoms. Most metals' empty p shells aren't projected on, so their neighbours' counts and shares take in part of that weight.", "The empty d shell of Cs isn't projected on, so the other atoms' shares take in part of that weight.", "These states are calculated without spin–orbit coupling, which would split Br 4p, Cs 5p and I 5p.", "The remaining notes are on the crystal's structure and ground state.", "The gap of a halide in r²SCAN+rVV10 is typically 25 to 35% too narrow, by our tests.", "With spin–orbit coupling a gap in r²SCAN+rVV10 is usually too narrow, so it needn't be nearer the real one than the gap without."], "values": {"filled_shells": {"Cs 5p": {"electrons_per_atom": 6.0, "centre_eV": -7.49, "lower_mark_eV": -7.5, "upper_mark_eV": -7.4}, "Zr 4d": {"electrons_per_atom": 2.6, "centre_eV": null, "lower_mark_eV": null, "upper_mark_eV": -1.6}, "I 5p": {"electrons_per_atom": 5.4, "centre_eV": -1.47, "lower_mark_eV": -2.8, "upper_mark_eV": -0.4}, "Br 4p": {"electrons_per_atom": 5.4, "centre_eV": -2.26, "lower_mark_eV": -3.3, "upper_mark_eV": -0.9}}, "shares_within_0.3_eV_of_the_valence_band_top_percent": {"I 5p": 97, "Br 4p": 2, "the rest": 1}, "shares_within_0.3_eV_of_the_conduction_band_bottom_percent": {"Zr 4d": 80, "I 5p": 12, "Br 4p": 2, "the rest": 6}, "shares_of_the_highest_filled_state_percent": {"I 5p": 98, "Br 4p": 2, "the rest": 1}, "shares_of_the_lowest_empty_state_percent": {"Zr 4d": 84, "I 5p": 9, "the rest": 7}}, "structure": {"cell": {"a": 8.182, "c": 11.343}, "sites": [["Cs", "4b", 0, 0.5, 0], ["Zr", "2a", 0, 0, 0.2454], ["I", "2a", 0, 0, 0.4982], ["I", "8c", 0.248, 0.248, 0.2503], ["Br", "2a", 0, 0, 0.0152]], "relaxed_in": "r²SCAN+rVV10", "starting_structure": "a calculated one from the Alexandria database"}, "ground_state": {"method": "r²SCAN+rVV10", "program": "our DFT code", "energy_above_hull_meV_per_atom": 5, "magnetic_order": "none"}, "notes_on_the_results": {"notes": ["Part of Zr 4d lies far down, among the s bands, which pull its lower mark down to −7.8 eV, and can pull its centre too, which comes out at −2.57 eV, so neither is given as a value.", "The highest energy at which Cs 5p holds most of the states is −7.38 eV, and the next band begins 3.50 eV above that."]}, "run_times": {"this_property": ["Our DFT code, r²SCAN+rVV10 single point with density of states (9 atoms, 5×5×5 k-mesh, 10×10×10 k-mesh for the density of states): 73 s on 16 vCPUs (AMD EPYC)."]}}